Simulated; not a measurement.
{"formula": "Mg3WN4", "space_group": "Pmn2_1", "property": "Seebeck coefficient against doping and temperature", "of": {"carriers": "electrons"}, "method": {"name": "Boltzmann equation at a constant relaxation time, on r²SCAN's bands with spin–orbit coupling", "program": "The DFT code and BoltzTraP2 26.3.1"}, "notes": ["BoltzTraP2 interpolated the bands from 188 k-points that symmetry leaves distinct, and misses further points near the edges by about 2 meV.", "Each mass is that of one parabolic band with as many electrons and the same conductivity or Seebeck coefficient.", "The values without an axis are for grains of all orientations side by side.", "While one sign of carrier conducts, the coefficient depends on how the relaxation time changes with energy, and not on its length. The second set of values has scattering in proportion to the density of states, which in doped crystals missed measurements by more, nearly always falling short, and sometimes had the wrong sign.", "Doping only moves the Fermi level in the static crystal's bands, which is crude at 10²¹ per cm³. Phonon drag and polarons are left out, and whether the crystal can be so doped or so heated isn't calculated.", "The remaining notes are on the crystal's structure and ground state.", "The gap in r²SCAN is typically 20 to 30% too narrow, by our tests."], "caution": "Some of these results are doubtful; see the notes after them.", "structure": {"cell": {"a": 6.734, "b": 5.821, "c": 5.243}, "sites": [["Mg", "2a", 0, 0.1622, 0], ["Mg", "4b", 0.2477, 0.3312, 0.4994], ["W", "2a", 0, 0.8295, 0.4911], ["N", "2a", 0, 0.1361, 0.5978], ["N", "2a", 0, 0.8271, 0.1378], ["N", "4b", 0.2308, 0.6772, 0.5986]], "relaxed_in": "r²SCAN", "starting_structure": "a calculated one from the Open Quantum Materials Database"}, "values": {"net_doping_per_cm3": [1e+18, 1e+19, 1e+20, 1e+21], "seebeck_coefficient_microvolt_per_K": {"300 K": [-724, -526, -334, -168], "600 K": [-815, -616, -419, -224], "900 K": [-842, -644, -445, -246]}, "seebeck_coefficient_with_scattering_by_density_of_states_microvolt_per_K": {"300 K": [-590, -392, -203, -68], "600 K": [-733, -535, -339, -162], "900 K": [-799, -601, -403, -213]}, "seebeck_coefficient_by_axis_microvolt_per_K": {"a": {"300 K": [-721, -524, -331, -161], "600 K": [-807, -609, -411, -215], "900 K": [-835, -636, -438, -239]}, "b": {"300 K": [-720, -522, -332, -180], "600 K": [-830, -631, -434, -240], "900 K": [-857, -659, -461, -262]}, "c": {"300 K": [-731, -534, -341, -172], "600 K": [-816, -618, -420, -224], "900 K": [-841, -643, -444, -245]}}, "conductivity_over_relaxation_time_1e18_per_ohm_m_s": {"300 K": [0.0068, 0.067, 0.65, 5.5], "600 K": [0.0044, 0.044, 0.44, 4.1], "900 K": [0.0033, 0.033, 0.33, 3.2]}, "conductivity_over_relaxation_time_by_axis_1e18_per_ohm_m_s": {"a": {"300 K": [0.0099, 0.098, 0.96, 8.0], "600 K": [0.0061, 0.061, 0.61, 5.6], "900 K": [0.0045, 0.045, 0.45, 4.2]}, "b": {"300 K": [0.0041, 0.04, 0.39, 3.2], "600 K": [0.0028, 0.028, 0.28, 2.6], "900 K": [0.0023, 0.023, 0.23, 2.2]}, "c": {"300 K": [0.0063, 0.063, 0.62, 5.4], "600 K": [0.0043, 0.043, 0.43, 4.0], "900 K": [0.0033, 0.033, 0.32, 3.1]}}, "fermi_level_above_the_conduction_band_bottom_eV": {"300 K": [-0.14, -0.08, -0.02, 0.05], "600 K": [-0.37, -0.25, -0.13, 0.0], "900 K": [-0.61, -0.43, -0.25, -0.06]}, "conductivity_mass_in_electron_masses": {"300 K": [4.2, 4.2, 4.3, 5.1], "600 K": [6.4, 6.4, 6.4, 6.9], "900 K": [8.4, 8.4, 8.5, 8.9]}, "seebeck_mass_in_electron_masses": {"300 K": [6.0, 6.0, 6.2, 7.2], "600 K": [6.0, 6.0, 6.0, 5.9], "900 K": [5.0, 5.0, 4.9, 4.7]}, "highest_power_factor_over_relaxation_time_1e10_W_per_m_K2_s": {"300 K": 16, "600 K": 20, "900 K": 19}, "doping_at_that_power_factor_per_cm3": {"300 K": 1e+21, "600 K": 1e+21, "900 K": 1e+21}, "seebeck_coefficient_at_that_power_factor_microvolt_per_K": {"300 K": -168, "600 K": -224, "900 K": -246}, "gap_of_these_bands_eV": 4.06}, "ground_state": {"method": "r²SCAN", "program": "dft", "energy_above_hull_meV_per_atom": 0, "magnetic_order": "none"}, "notes_on_the_results": {"notes": ["The bands have a gap of 4.06 eV, against a gap of 4.12 eV without spin–orbit coupling.", "Within 0.3 eV of their bottom, the conduction bands have minima at the zone-boundary point k = (0.5, 0, 0.5) (one valley), at a point near k = (0, 0.28, 0) (2 valleys, with one spin, 0.03 eV higher), at a point near k = (0, 0.22, 0) (2 valleys, with one spin, 0.06 eV higher), at the zone-boundary point k = (0.5, 0.5, 0.5) (one valley, 0.09 eV higher) and further off at other points. Here k is in the reciprocal axes of the conventional cell. Valleys with a barrier of under 15 meV between them count as one. Where the coupling parts the spins, a valley that is named for a point may lie beside it.", "The highest power factor is sought among the dopings of 10¹⁷ to 10²¹ per cm³ that give the coefficient the carriers' own sign, and leave the Fermi level within 0.5 eV of the gap. At 300, 600 and 900 K it is still rising at one of those limits."], "on_the_method": {"known_error": "In our only tests with gaps over 1 eV in r²SCAN, on three oxides and TiCoSb, whose gaps reach 2.2 eV, it fell short of all 14 measured coefficients, typically by a third."}}, "run_times": {"this_property": ["r²SCAN+SOC single point with band energies (16 atoms, 48 k-points, bands at 45 k-points): 3 s on one H100 GPU.", "r²SCAN+SOC single point with band energies (16 atoms, 48 k-points, bands at 157 k-points): 38 s on 16 vCPUs (Intel Xeon 6975P-C).", "r²SCAN+SOC single point with band energies (16 atoms, 48 k-points, bands at 26 k-points): 50 s on 4 vCPUs (Intel Xeon Platinum 8488C).", "BoltzTraP2, band interpolation and Boltzmann transport (16 atoms, 32 bands, 188 irreducible k-points): 10 s on 4 vCPUs (AMD EPYC).", "BoltzTraP2, band interpolation and search for valleys (16 atoms, 32 bands, 188 irreducible k-points): 4 s on 4 vCPUs (AMD EPYC).", "Together these used 14 vCPU-minutes and 3 s of an H100."]}}